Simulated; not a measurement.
{"formula": "Li2CO3", "space_group": "C2/c", "property": "relaxed structure and ground state", "method": {"name": "PBEsol", "program": "VASP 6.6.1", "in_general": "The crystal is relaxed with density functional theory in VASP, a plane-wave PAW code, using PBEsol, a GGA functional, with spin. DFT starts from a learned potential's guess (PET-MAD or PET-OMat) where that lies near the starting structure, and from the starting structure too where the guess goes far. A few collinear magnetic orders are tried wherever a moment survives, and the relaxation keeps the starting symmetry unless such an order lowers it. All this is at 0 K, for perfectly ordered crystals, without zero-point energy, spin–orbit coupling, a Hubbard U or long-range dispersion forces. VASP gives the energies, forces and stresses, and our own optimiser moves the atoms and the cell, with the stress corrected for the finite cutoff."}, "structure": {"cell": {"a": 8.325, "b": 4.983, "c": 6.17, "beta": 114.12}, "sites": [["Li", "8f", 0.1975, 0.0516, 0.3369], ["C", "4e", 0, 0.5653, 0.25], ["O", "4e", 0, 0.8217, 0.25], ["O", "8f", 0.1473, 0.4344, 0.3147]], "relaxed_in": "PBEsol", "starting_structure": "a measured one from the Crystallography Open Database", "before_relaxation": {"space_group": "C2/c", "cell": {"a": 8.353, "b": 4.974, "c": 6.189, "beta": 114.68}, "sites": [["Li", "8f", 0.1955, 0.0557, 0.3312], ["C", "4e", 0, 0.5676, 0.25], ["O", "4e", 0, 0.8231, 0.25], ["O", "8f", 0.1468, 0.4366, 0.3136]]}}, "values": {"volume_Å3_per_atom": 9.73, "density_g_per_cm3": 2.1, "formation_energy_eV_per_atom": -1.957, "band_gap_eV": 5.06, "least_direct_gap_eV": 5.2, "magnetic_order": "none"}, "measured": ["Measured at an unlisted temperature: a = 8.353 Å, b = 4.974 Å, c = 6.189 Å and β = 114.68° (Idemoto et al., Journal of Physics and Chemistry of Solids, 1998; COD 9009642). The relaxed volume is the same. In the measured cell, the relaxed fractional coordinates put every atom within 0.04 Å of its measured place."], "notes_on_the_results": {"notes": ["Relaxed Li₂CO₃: space group C2/c, 12 atoms in the primitive cell, 9.73 Å³ per atom, 2.10 g/cm³", "Neighbours: Li has 4 O at 1.89 to 2.01 Å [LiO₄ tetrahedron, angles 94 to 116°]. C has 3 O (1 at 1.28 and 2 at 1.30 Å). O1 has 1 C at 1.28 Å and 2 Li at 1.89 Å. O2 has 1 C at 1.30 Å and 3 Li (1 at 1.95, 1 at 1.97 and 1 at 2.01 Å). The shortest Li–Li distance is 2.70 Å.", "Formation energy: −1.957 eV per atom, from bcc Li (space group Im-3m), graphite (space group P6_3/mmc) and O₂ molecules.", "Magnetism: no moments survive from a start with parallel spins.", "Band gap (PBEsol): 5.06 eV, indirect, from a point near k = (0, 0.68, 0) to a point near k = (0.24, 0, −0.08). The least direct gap is 5.20 eV, at a point near k = (0.3, 0, −0.13). Here k is in the reciprocal axes of the conventional cell."]}, "run_times": {"this_calculation": ["VASP, PBEsol single point, 2 runs (12 atoms): 14 s (45 k-points, spin-polarised, light settings) and 53 s (180 k-points) on 16 vCPUs (Intel Xeon).", "The learned potential PET-OMat, finite-difference Hessian to precondition DFT's relaxation (12 atoms): 11 s on 4 vCPUs (Intel Xeon).", "VASP, PBEsol relaxation (12 atoms, 45 k-points, 4 steps): 66 s on 16 vCPUs (Intel Xeon).", "VASP, PBEsol single point with band energies (12 atoms, 72 k-points, bands at 204 k-points): 1.8 min on 16 vCPUs (Intel Xeon).", "Together these used 64 vCPU-minutes."]}}